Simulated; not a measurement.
{"step": "AlHF* → AlH* + F*", "face": "RhAl(110)", "about": "Part of a network of reactions for the thermal atomic layer deposition of RhAl on itself. The slab was cut from the crystal at rev-vdW-DF2's lattice (a = 2.990 Å), and is 6.4 Å thick, with its lowest 50% of atoms held and Al and Rh outermost. In rev-vdW-DF2 it had the lowest surface energy of 8 endings of 5 low-index faces that aren't polar, each in its smallest cell, at chemical potentials midway between those of the film's equilibria with its two neighbouring solids. In rev-vdW-DF2's tests of this slab with Cl, CO and an adatom, a finer k-mesh than the energies' moved an energy of adsorption by up to 0.04 eV (2.3%), a wider cell (where the site was the same) by 0.009 eV (0.5%), and more held layers by 0.06 eV (3.7%), where the percentages are of those energies' mean size.", "method": "Plane-wave PAW DFT in our DFT code. rev-vdW-DF2 made the structures and vibrations, from starts that learned potentials proposed, and r²SCAN+rVV10, optB88-vdW and RPBE are single points on those structures. optB88-vdW is close kin to rev-vdW-DF2, so their agreement shows little, and RPBE has no dispersion, so it binds large fragments too weakly. A star marks what is adsorbed. Each fragment is alone in its cell on a clean face, where a film that grows is crowded and rough. Energies are electronic, with no zero-point energy unless they say so. The slab is Al32Rh32, with its lowest 32 atoms held, in a cell of 1.01 nm² by 22.5 Å, with a dipole correction. Its k-mesh is 2×2 shifted for structures and 3×3 for energies, which are extrapolated from a Gaussian smearing of 0.2 eV. Each energy had a search for lower electronic states. rev-vdW-DF2's also tested for a magnet, and the other methods have spin only where it found one. Wavenumbers are with the slab held still, so by the reduced mass the stretch of a bond to one of its atoms is too low, by up to about half where that atom is much the lighter. Reactants and products are each at their lowest found, and apart, from runs that aren't among those timed here. Atoms count as bonded within 1.22 times the sum of their covalent radii plus 0.1 Å, and hollows of different stacking aren't told apart.", "search": "The learned potential PET-MAD began 18 scans and 40 guesses with the bonds half made, and refined the lowest, which it also tried at 24 other places. Another learned potential climbed from 32 copies of the lowest tops. A second search began from a low pose of AlHF* that DFT had relaxed, and DFT also tried pulling that apart. DFT tried 3 of the lowest paths, and a lower one may exist. Moves between sites and conformers are taken to be faster than the step. One calculator jumped between all these structures, which is the likely cause of any warning on its trajectory's energy.", "known_errors": ["Against 15 barriers of small molecules on Ru, Rh, Ir and NiAl, derived from measurements (three are those of functionals that match molecular beams, one of them RPBE), the mean absolute error was 0.41 eV (46% of the mean size) in rev-vdW-DF2, 0.50 (55%) in r²SCAN+rVV10, 0.35 (39%) in optB88-vdW and 0.16 (18%) in RPBE. On average rev-vdW-DF2 put the 7 from the gas 0.56 eV (77%) too low, the 5 splittings on the surface 0.29 eV (31%) too low and the 3 recombinations 0.28 eV (22%) too high. In rev-vdW-DF2, 29 differences between them of over 0.2 eV (0.87 on average) were 58% off, and 86% had the right sign. So rev-vdW-DF2 missed our pass mark (0.2 eV and 25%, with differences under 50% off and 85% right in sign). RPBE met it. Trends between faces are barely tested. No measured case had a halogen, a precursor or a large ligand, or was on Mo or a silicide.", "In all 26 whole reactions that were checked against tabulated enthalpies (of metal halides, carbonyls and RuO₄), all four methods put the way from the gaseous precursor to the film too far uphill, by a mean 1.6 to 1.9 eV a molecule (47% to 57% of the mean size). Their spread doesn't show this error, and how it's shared among the steps is unknown.", "A random 162 steps were searched again on PET-MAD alone, about three times as hard and from another seed. In rev-vdW-DF2 its top was over 0.1 eV lower (about 14% of a typical barrier) in 24, and that much higher in 11. Only 10 of the lower ones were converged saddles that lead to the products, and those were at most 0.5 eV lower.", "As a test of the program alone, VASP made r²SCAN+rVV10 single points on the same structures for 1099 steps of smaller fragments without spin. Its barriers differed from our DFT code's by a mean 0.004 eV (0.6% of their mean size), and by at most 0.03."], "outcome": "The top is a saddle that was converged on DFT's forces, with a negative curvature along its mode. DFT relaxations from its two sides gave the structures before and after it. Those could stop at 0.05 eV/Å, so either may be a shelf and no true minimum.", "top_above_the_reactants_eV": {"rev-vdW-DF2": 1.41, "r²SCAN+rVV10": 1.67, "optB88-vdW": 1.27, "RPBE": 1.45, "range": "0.40 eV, 28% of their mean size (0.40 eV without RPBE)"}, "reaction_energy_eV": {"rev-vdW-DF2": 1.3, "r²SCAN+rVV10": 1.45, "optB88-vdW": 1.18, "RPBE": 1.32, "range": "0.27 eV, 21% of their mean size (0.27 eV without RPBE)", "signs": "agree"}, "rates": {"about": "By transition-state theory, at kT/h over the highest in free energy of the top and the two sides, with no tunnelling, diffusion or count of equivalent paths. Where two fragments meet, a constant is per site, and is to be multiplied by both coverages. The adsorbate's atoms vibrate harmonically on a rigid slab, with imaginary modes and those under 50 cm⁻¹ raised to that, which understates the entropy of what is loosely bound.", "°C": [200, 300, 400], "forward": {"rev-vdW-DF2_zero_point_change_to_the_top_eV": -0.01, "rev-vdW-DF2_prefactor_over_the_top_at_300_°C_per_s": "2.7e+12", "log10_rate_constant_per_s": {"rev-vdW-DF2": [-2.5, 0.1, 2.0], "r²SCAN+rVV10": [-5.3, -2.2, 0.0], "optB88-vdW": [-1.0, 1.4, 3.0], "RPBE": [-2.9, -0.2, 1.7], "range": [4.3, 3.6, 3.0], "range_without_RPBE": [4.3, 3.6, 3.0]}}, "backward": {"rev-vdW-DF2_zero_point_change_to_the_top_eV": 0.0, "rev-vdW-DF2_prefactor_over_the_top_at_300_°C_per_s": "1.6e+12", "log10_rate_constant_per_s": {"rev-vdW-DF2": [11.0, 11.3, 11.4], "r²SCAN+rVV10": [9.9, 10.3, 10.6], "optB88-vdW": [11.3, 11.4, 11.6], "RPBE": [10.8, 11.1, 11.3], "range": [1.4, 1.1, 1.0], "range_without_RPBE": [1.4, 1.1, 1.0]}}}, "in_rev-vdW-DF2": {"apart": {"AlHF*": "Al to 2 Al and 2 Rh; H to 1 Rh", "AlH*": "Al to 2 Al and 2 Rh", "F*": "F to 1 Al"}, "along_the_path": {"before": {"eV_against_the_top_on_the_structures_mesh": -0.81, "parting_Al1–F2_Å": 1.83, "bonded": "Al to 2 Al and 2 Rh; F to 1 Al"}, "top": {"eV_against_the_top_on_the_structures_mesh": 0.0, "parting_Al1–F2_Å": 2.59, "bonded": "Al to 2 Al and 2 Rh; F to 1 Al"}, "after": {"eV_against_the_top_on_the_structures_mesh": -0.11, "parting_Al1–F2_Å": 3.86, "bonded": "Al to 2 Al and 2 Rh; F to 1 Al"}}, "at_the_top": {"bonds_to_the_slab_Å": {"Al1–Rh(s)": [2.38, 2.72], "Al1–Al(s)": [2.84, 3.12], "F2–Al(s)": [1.75]}, "own_bonds_Å": {"Al1–H3": 1.58}, "bader_charge_e": 0.14, "bader_charges_e": {"Al1": 1.72, "F2": -0.91, "H3": -0.67}, "work_function_eV": {"clean": 5.05, "with_it": 5.3}, "d_band_centre_of_the_bonded_atoms_when_clean_eV": -1.61, "largest_move_of_a_slab_atom_Å": 0.48, "wavenumbers_cm-1": "126i 92 105 135 313 390 438 508 1890", "structure_Å": "Al1 0.00 0.00 1.90; F2 -0.27 2.57 2.13; H3 -0.03 -0.17 3.47; Al(s) -1.84 0.76 -0.13; Al(s) 1.73 -1.75 -0.03; Rh(s) -0.87 -1.64 -0.08; Rh(s) 0.84 0.70 -0.21; Al(s) -0.06 3.09 0.47"}}, "doubts": ["Some of these results are doubtful; see the notes after them."], "notes_on_the_results": {"doubts": ["AlHF* is 0.53 eV higher in rev-vdW-DF2 in the lowest pose found with no bond past the usual limit."]}, "run_times": ["a search for a fragment's poses with the learned potential PET-MAD (67 atoms): 166 s on 16 vCPUs (Intel Xeon).", "a search for a step's saddles with the learned potential PET-MAD, 2 runs (67 atoms): 611 to 995 s each on 16 vCPUs (Intel Xeon).", "rev-vdW-DF2 search for a saddle and its ends in our DFT code, with the learned potential PET-MAD choosing the steps, 4 runs (67 atoms): 453 to 854 s each on 16 vCPUs (Intel Xeon).", "rev-vdW-DF2 relaxation of a slab in our DFT code (64 atoms): 21 s on 16 vCPUs (AMD EPYC).", "rev-vdW-DF2 single point on a slab in our DFT code, with a search for lower electronic states, 3 runs (64 to 67 atoms): 12 to 424 s each on 16 vCPUs (AMD EPYC, Intel Xeon).", "r²SCAN+rVV10 single point on a slab in our DFT code, with a search for lower electronic states, 2 runs (64 to 67 atoms): 55 to 87 s each on 16 vCPUs (AMD EPYC).", "optB88-vdW single point on a slab in our DFT code, with a search for lower electronic states, 2 runs (64 to 67 atoms): 19 to 27 s each on 16 vCPUs (AMD EPYC).", "RPBE single point on a slab in our DFT code, with a search for lower electronic states, 2 runs (64 to 67 atoms): 16 to 31 s each on 16 vCPUs (AMD EPYC).", "searches for saddles and their ends with a learned potential, and not DFT (67 atoms): 5 s on one shared H100.", "rev-vdW-DF2 force constants of an adsorbate by finite differences in our DFT code (67 atoms): 451 s on 16 vCPUs (Intel Xeon)."]}